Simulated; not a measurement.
{"formula": "AgAsF6", "space_group": "P-31c", "property": "refractive index and optical absorption", "method": {"name": "r²SCAN by independent particles, moved to HSE06's gap, without excitons, local fields, phonons or spin–orbit coupling", "program": "dft", "known_error": "In our tests on 54 crystals with direct gaps over 1.2 eV, it missed the refractive index measured below the gap by 3% on average, while Abbe numbers were about a quarter too high, and absorption near the edge was often only half the measured."}, "notes": ["The onsets rest on HSE06's gap, which is too narrow in such halides, and leave out excitons, which lower a real edge and so take back part of that error. In our tests on five, that gap lay from 1.5 eV under the measured edge of absorption to 0.3 above it.", "The remaining notes are on the crystal's structure and ground state.", "r²SCAN puts Cu's and Ag's filled d levels too high, so such a compound's gap is typically 1 to 2 eV too narrow, and can close."], "caution": "Some of these results are doubtful; see the notes after them.", "values": {"refractive_index_at_long_wavelengths": 1.48, "electronic_permittivity": 2.2, "refractive_index_at_589_nm": 1.49, "refractive_index_at_589_nm_by_polarisation": {"across c": 1.49, "along c": 1.5}, "birefringence_at_long_wavelengths": 0.006, "birefringence_at_589_nm": 0.007, "abbe_number": 64, "onset_of_direct_absorption_at_1_per_μm_eV": 4.9, "onset_above_band_gap_eV": 0.45, "onset_of_direct_absorption_at_10_per_μm_eV": 6.1, "direct_absorption_at_589_nm_per_μm": 0, "efficiency_of_an_ideal_solar_cell_0.5_μm_thick_by_direct_absorption_percent": 0.0}, "structure": {"cell": {"a": 5.153, "c": 9.784}, "sites": [["Ag", "2c", "1/3", "2/3", 0.25], ["As", "2b", 0, 0, 0], ["F", "12i", 0.0349, 0.2918, 0.603]], "relaxed_in": "r²SCAN", "starting_structure": "a calculated one from the Alexandria database"}, "ground_state": {"method": "r²SCAN", "program": "dft", "energy_above_hull_meV_per_atom": 0, "magnetic_order": "none"}, "notes_on_the_results": {"notes": ["Every transition is moved up by 1.59 eV, which makes the least direct gap 4.46 eV, as in HSE06. That is also its band gap.", "The transition across r²SCAN's least direct gap, at Γ, is forbidden or nearly so: its Kane energy 2|p|²/m is under 0.01 eV. No transition at that point up to 3.0 eV higher has a mean Kane energy of 1 eV.", "Direct absorption that is under 1 per μm, but can still matter in a thick piece, begins at the least direct gap of 4.46 eV.", "The polarisations' onsets lie close together: their spread, from where one reaches 1 per μm to where all do, is 0.02 eV.", "Up to 11 eV, the mean ε₂, smoothed, has peaks of 0.73 at 6.3 eV and 1.1 at 10.3 eV.", "Spin–orbit coupling, which is left out, narrows the band gap by 0.10 eV, and may move the onsets by as much."]}, "run_times": {"this_property": ["HSE06 single point with band energies (16 atoms, 48 k-points, bands at 2 k-points): 26 s on 16 vCPUs (AMD EPYC).", "r²SCAN single point with independent-particle optics, 2 runs (16 atoms, 75 k-points): 11 s (1 k-point for the optics, 26 empty bands) and 2.7 min (49 empty bands) on 4 vCPUs (AMD EPYC).", "Together these used 18 vCPU-minutes."]}}